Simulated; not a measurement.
{"material": "amorphous Sr₀.₆Nd₀.₄O₁.₂ on 4H-SiC", "family": "amorphous insulators on GaN and silicon carbide", "design": {"channel": "4H-SiC", "host": "Sr", "guest": "Nd", "share": 0.4, "nitrogen": 0}, "what": "one cell of amorphous Sr₀.₆Nd₀.₄O₁.₂", "formula": "Nd18Sr27O54", "method": "Quenched from the melt with the learned potential PET-MAD, which also gave the vibrations, and relaxed with its cell in r²SCAN (our DFT code). The gap with vibrations is from one snapshot, so its difference from the gap at rest is noisy. A gap is at Γ. It passes over one filled level for every 20 anions, and up to as many empty ones that are spread over fewer than ten atoms. The optical permittivity is from r²SCAN in VASP.", "check_against_measurements": {"summary": "Barriers for holes were compared with 18 photoemission values from three groups, mostly of simple oxides on GaN. A change of insulator within one group's values was 0.63 eV off, against 1.03 eV for predicting no change, but among the metal oxides alone it was hardly better than predicting no change. Barriers for electrons failed the same check (1.6 eV off, no better than no change), and oxynitrides, the interface's own dipole and the other properties are unchecked.", "properties": {"barrier for holes": {"bar": "missed, with an error in a change of 0.63 eV, where 0.5 was allowed and predicting no change gives 1.03", "least_change_taken_as_resolved": "0.65 eV"}}, "failed": {"barrier for electrons": "an error in a change of 1.63 eV, against a bar of 0.50 and 1.60 for predicting no change"}}, "known_limit": "Against 12 measured cases on GaN and SiC, ten of this method's conduction edges were within about 0.8 eV, as often high as low. MgO's was about 3 eV too low, and that of an oxide of Al and Ti 1.5 eV too high. So a change in the barrier for electrons between insulators was no better than predicting none. Where our DFT code holds a lanthanide's 4f shell in the core, it uses pslibrary's PAW files with an added f projector. That projector was set by agreement with VASP, so a repeat in VASP isn't wholly independent.", "caveats": ["The learned potential treated Nd as La. DFT has Nd with its 4f shell in the core, so the edges leave out any 4f levels.", "By our own rule, a cell is partly crystallised if its cations' strongest Bragg peak is over half a perfect crystal's. Glassy ones have 0.15 to 0.4 of it, and some lie between.", "The hybrid's gaps of these glasses can miss those of real films by about 2 eV either way. Silica's is 9.9 eV against a measured 8.9 (Afanas'ev and Stesmans, 2000), and MgO's barriers on GaN are 2.3 eV for holes and 0.1 for electrons, against a measured 1.2 and 2.8 (Supardan and colleagues, 2019)."], "quench_ps": 13.8, "partly_crystallised": false, "density_g_cm3": 4.788, "optical_permittivity_zz": 3.413, "gap_ev": {"r2scan": 2.603, "hse06": 3.506, "dielectric_dependent_pbe0": 4.578, "dielectric_dependent_pbe0_with_vibrations": 4.412}, "cations": {"Nd": {"anions_around": 5.444, "median_bond_angstrom": 2.36}, "Sr": {"anions_around": 5.37, "median_bond_angstrom": 2.521}}, "largest_force_left_ev_angstrom": 0.039, "structure_from_learned_potential": {"lattice_angstrom": [[12.712, 0.0, 0.0], [0.0, 12.712, 0.0], [0.0, 0.0, 12.712]], "sites_fractional": [["O", 0.2892, 0.2847, 0.1429], ["Nd", 0.6062, 0.4566, 0.9462], ["Nd", 0.586, 0.8411, 0.5021], ["Nd", 0.6988, 0.2115, 0.0642], ["Sr", 0.054, 0.8964, 0.8032], ["O", 0.9648, 0.4546, 0.7575], ["Sr", 0.1672, 0.1467, 0.0223], ["Nd", 0.2377, 0.6274, 0.8486], ["Nd", 0.4445, 0.6469, 0.083], ["Sr", 0.5263, 0.6721, 0.8105], ["O", 0.1435, 0.9558, 0.955], ["O", 0.4733, 0.4522, 0.1111], ["Nd", 0.4542, 0.3035, 0.2452], ["Sr", 0.1287, 0.3775, 0.8027], ["O", 0.4567, 0.8336, 0.0715], ["O", 0.3074, 0.0359, 0.0809], ["O", 0.1736, 0.4876, 0.9632], ["O", 0.6443, 0.9429, 0.6356], ["Sr", 0.1203, 0.7569, 0.3421], ["O", 0.7725, 0.8592, 0.4291], ["Sr", 0.2571, 0.9531, 0.4958], ["Nd", 0.6838, 0.7309, 0.2943], ["O", 0.1698, 0.1399, 0.4603], ["O", 0.0716, 0.707, 0.8061], ["O", 0.0214, 0.7978, 0.186], ["Sr", 0.4408, 0.1342, 0.9786], ["O", 0.8172, 0.0937, 0.3181], ["Sr", 0.4593, 0.9193, 0.7112], ["O", 0.9062, 0.1822, 0.5198], ["Nd", 0.2783, 0.1305, 0.7306], ["O", 0.3996, 0.816, 0.5246], ["O", 0.4108, 0.525, 0.8927], ["Sr", 0.6917, 0.556, 0.6059], ["O", 0.5497, 0.878, 0.3288], ["Sr", 0.727, 0.2938, 0.3949], ["O", 0.7445, 0.8558, 0.1781], ["O", 0.1129, 0.233, 0.6714], ["Nd", 0.3148, 0.8864, 0.9498], ["O", 0.3852, 0.0553, 0.5931], ["Sr", 0.9193, 0.5041, 0.3734], ["O", 0.6253, 0.668, 0.463], ["Sr", 0.3909, 0.7604, 0.3386], ["Sr", 0.2404, 0.1573, 0.2831], ["O", 0.0784, 0.1135, 0.1926], ["Sr", 0.4777, 0.5429, 0.4246], ["O", 0.5958, 0.0515, 0.0763], ["Nd", 0.7552, 0.8702, 0.7648], ["O", 0.3659, 0.2799, 0.6334], ["O", 0.5963, 0.6453, 0.993], ["Nd", 0.322, 0.3932, 0.0037], ["O", 0.351, 0.7597, 0.7851], ["O", 0.5605, 0.3934, 0.3653], ["Sr", 0.9032, 0.8004, 0.55], ["O", 0.2716, 0.7091, 0.0179], ["O", 0.0521, 0.5368, 0.2236], ["O", 0.2594, 0.8871, 0.2986], ["O", 0.2715, 0.2524, 0.8908], ["O", 0.4329, 0.1271, 0.3132], ["O", 0.8083, 0.8556, 0.9347], ["Nd", 0.9199, 0.6095, 0.8152], ["O", 0.0702, 0.4012, 0.4496], ["O", 0.5239, 0.6387, 0.252], ["O", 0.1674, 0.9909, 0.6781], ["O", 0.9081, 0.9482, 0.6677], ["O", 0.5639, 0.2767, 0.9657], ["Sr", 0.868, 0.75, 0.082], ["Sr", 0.7692, 0.0495, 0.5255], ["Sr", 0.8945, 0.9281, 0.2943], ["Sr", 0.1047, 0.64, 0.0766], ["O", 0.8004, 0.702, 0.6917], ["Nd", 0.4272, 0.431, 0.7213], ["Sr", 0.6387, 0.0543, 0.2848], ["O", 0.802, 0.4422, 0.5067], ["Nd", 0.2053, 0.3107, 0.5298], ["O", 0.5881, 0.8495, 0.8427], ["Nd", 0.6333, 0.8748, 0.0204], ["O", 0.7469, 0.3931, 0.0505], ["Nd", 0.4574, 0.1822, 0.4927], ["Sr", 0.3079, 0.6647, 0.5953], ["O", 0.6104, 0.488, 0.7722], ["Nd", 0.905, 0.4617, 0.1197], ["O", 0.8687, 0.3587, 0.2655], ["Sr", 0.1977, 0.4693, 0.3174], ["O", 0.9341, 0.5948, 0.9969], ["O", 0.7991, 0.5924, 0.2194], ["O", 0.6315, 0.2492, 0.214], ["O", 0.3206, 0.3269, 0.3829], ["Sr", 0.4213, 0.9665, 0.2071], ["O", 0.0399, 0.8899, 0.4514], ["O", 0.2531, 0.4977, 0.7094], ["O", 0.2742, 0.6242, 0.4008], ["Sr", 0.6473, 0.4721, 0.2107], ["Sr", 0.1378, 0.9388, 0.1489], ["Nd", 0.0356, 0.0684, 0.5755], ["O", 0.3798, 0.0244, 0.8426], ["Sr", 0.9675, 0.2043, 0.3244], ["O", 0.6247, 0.1459, 0.4635], ["O", 0.4642, 0.5629, 0.6129], ["Sr", 0.9348, 0.3511, 0.6002]]}, "structure_after_r2scan": {"lattice_angstrom": [[12.619, 0.066, -0.157], [0.066, 12.507, -0.13], [-0.157, -0.13, 12.806]], "sites_fractional": [["O", 0.3035, 0.2639, 0.1262], ["Nd", 0.6059, 0.4588, 0.9441], ["Nd", 0.5872, 0.8417, 0.5026], ["Nd", 0.6861, 0.219, 0.0654], ["Sr", 0.067, 0.8914, 0.7903], ["O", 0.9673, 0.4483, 0.7593], ["Sr", 0.1683, 0.1456, 0.0137], ["Nd", 0.2454, 0.6248, 0.8566], ["Nd", 0.4486, 0.6493, 0.0814], ["Sr", 0.5304, 0.6728, 0.8129], ["O", 0.144, 0.9536, 0.9455], ["O", 0.4611, 0.4557, 0.1227], ["Nd", 0.447, 0.3029, 0.2454], ["Sr", 0.1377, 0.3772, 0.7973], ["O", 0.4631, 0.8358, 0.0625], ["O", 0.3034, 0.0266, 0.0802], ["O", 0.1842, 0.4843, 0.9635], ["O", 0.653, 0.9389, 0.6382], ["Sr", 0.116, 0.7601, 0.3386], ["O", 0.7693, 0.8589, 0.424], ["Sr", 0.2637, 0.955, 0.4939], ["Nd", 0.6775, 0.738, 0.2928], ["O", 0.16, 0.1311, 0.4488], ["O", 0.0804, 0.6986, 0.8087], ["O", 0.0151, 0.8004, 0.1847], ["Sr", 0.4315, 0.1351, 0.9848], ["O", 0.8142, 0.0973, 0.3183], ["Sr", 0.4645, 0.9216, 0.7121], ["O", 0.9092, 0.178, 0.5194], ["Nd", 0.2852, 0.1323, 0.7249], ["O", 0.4057, 0.814, 0.5295], ["O", 0.4184, 0.5206, 0.8963], ["Sr", 0.6923, 0.5537, 0.6117], ["O", 0.5458, 0.8791, 0.3339], ["Sr", 0.7257, 0.2938, 0.395], ["O", 0.7355, 0.8587, 0.1759], ["O", 0.1185, 0.2251, 0.6662], ["Nd", 0.3176, 0.8853, 0.9468], ["O", 0.3916, 0.061, 0.5881], ["Sr", 0.9166, 0.506, 0.3801], ["O", 0.6321, 0.6696, 0.4648], ["Sr", 0.3871, 0.7618, 0.343], ["Sr", 0.2404, 0.1454, 0.274], ["O", 0.0757, 0.1155, 0.1798], ["Sr", 0.4804, 0.55, 0.4298], ["O", 0.5927, 0.056, 0.0738], ["Nd", 0.7624, 0.8686, 0.7687], ["O", 0.3641, 0.2855, 0.6274], ["O", 0.6015, 0.6407, 0.9958], ["Nd", 0.3326, 0.3873, 0.9999], ["O", 0.3525, 0.7604, 0.7933], ["O", 0.5526, 0.392, 0.3738], ["Sr", 0.8964, 0.7977, 0.5503], ["O", 0.2736, 0.7109, 0.0238], ["O", 0.0484, 0.5435, 0.2307], ["O", 0.2559, 0.8916, 0.2961], ["O", 0.276, 0.2503, 0.8815], ["O", 0.4354, 0.1263, 0.3118], ["O", 0.8066, 0.8682, 0.9398], ["Nd", 0.9293, 0.6061, 0.8197], ["O", 0.0708, 0.4021, 0.4555], ["O", 0.5188, 0.6454, 0.2522], ["O", 0.1788, 0.9881, 0.6695], ["O", 0.9114, 0.9469, 0.6676], ["O", 0.5481, 0.2848, 0.9718], ["Sr", 0.8616, 0.7537, 0.0784], ["Sr", 0.7692, 0.0494, 0.528], ["Sr", 0.8893, 0.928, 0.2933], ["Sr", 0.1067, 0.6314, 0.0772], ["O", 0.8084, 0.6999, 0.7038], ["Nd", 0.428, 0.4341, 0.7196], ["Sr", 0.6356, 0.0569, 0.2834], ["O", 0.8033, 0.4425, 0.5097], ["Nd", 0.2019, 0.2947, 0.5213], ["O", 0.5956, 0.8493, 0.8387], ["Nd", 0.6342, 0.8843, 0.016], ["O", 0.742, 0.3969, 0.0534], ["Nd", 0.4573, 0.1884, 0.4869], ["Sr", 0.3054, 0.6682, 0.6019], ["O", 0.6122, 0.4817, 0.7726], ["Nd", 0.8907, 0.4751, 0.1311], ["O", 0.8673, 0.3624, 0.2711], ["Sr", 0.1934, 0.4716, 0.3272], ["O", 0.9333, 0.5934, 0.9983], ["O", 0.792, 0.5976, 0.2247], ["O", 0.6249, 0.2561, 0.2158], ["O", 0.3122, 0.3165, 0.3767], ["Sr", 0.4217, 0.9604, 0.2042], ["O", 0.0324, 0.8876, 0.4563], ["O", 0.2589, 0.5054, 0.7146], ["O", 0.2678, 0.6305, 0.4072], ["Sr", 0.6375, 0.4714, 0.2162], ["Sr", 0.1329, 0.9345, 0.1353], ["Nd", 0.0382, 0.061, 0.5719], ["O", 0.3791, 0.0236, 0.8421], ["Sr", 0.9679, 0.2032, 0.3226], ["O", 0.6249, 0.1497, 0.4672], ["O", 0.4671, 0.567, 0.6164], ["Sr", 0.9387, 0.3475, 0.6009]]}, "run_times": ["r²SCAN and HSE06 on the channel's crystal in our DFT code (8 atoms): 8 s on 16 vCPUs (Intel Xeon).", "melt, quench and vibrations of the glass with PET-MAD, 6 runs (99 atoms): 884 to 2,202 s each on 4 vCPUs (AMD EPYC, Intel Xeon).", "r²SCAN relaxation of the glass in our DFT code, 6 runs (99 atoms): 214 to 809 s each on 16 vCPUs (Intel Xeon).", "levels of the glass in our DFT code, once with HSE06 and twice with dielectric-dependent PBE0, 6 runs (99 atoms): 488 to 897 s each on 16 vCPUs (Intel Xeon).", "melt and quench of the insulator on the channel with PET-MAD, 10 runs (268 atoms): 510 to 2,412 s each on 16 vCPUs (AMD EPYC, Intel Xeon).", "r²SCAN relaxation of the stack in our DFT code, 10 runs (364 atoms): 278 to 794 s each on 16 vCPUs (Intel Xeon)."]}